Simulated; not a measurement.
{"material": "amorphous SiO₂/largely crystalline HfO₂ with an oxide layer of 75% V and 25% Mg", "family": "dipole layers between amorphous silica and largely crystalline hafnia", "design": {"dopant": "Mg", "codopant": "V", "share": 75}, "added_cations_1e14_per_cm2": {"Mg": 1.81, "V": 5.44}, "method": "Learned potentials made this structure. NEP89 quenched the two films, and PET-MAD relaxed them, and then, with every mass set to 25 u, melted the middle of the stack at 5000 K, held it at 3200 K for 4.5 ps, cooled it to 1400 K in 9 ps and then to 100 K, and relaxed it. r²SCAN at 500 eV (PAW, Γ point, dipole correction) then relaxed it for up to 12 steps, towards 0.12 eV/Å. Atoms tagged 0 stayed where the potentials put them, and those tagged 2 moved as one body. The undoped stacks' and crystalline oxides' values were calculated beforehand in the DFT code, with the same PAW files. A threshold shift is the vacuum step of a blank, which is the same stack with a layer of HfO₂, less this stack's.", "check_against_measurements": "This method missed its check: for six elements, differences between mean shifts were 0.32 V off, where 0.25 was allowed and predicting no change gives 0.44. That supports a large change's direction, and not its size. The other quantities are unchecked. No measured shift was compared for V.", "limits": "There is no silicon channel, gate metal or fixed charge, and the layer was put at the interface by hand. The potentials have no explicit long-range electrostatics. PET-MAD's energies favour large dipoles more than r²SCAN's do, so it probably exaggerates differences between layers. The slab's free faces can set its gap. The melt's height is fixed by an assumed volume for each oxide, which the added thickness mostly repeats.", "note": "This is one small glass. Its step scatters from glass to glass by 0.6 to 1.2 V, depending on the layer, so only the mean of many is a prediction. A state's shares are as the DFT code divides it among the atoms, and another division would give other shares.", "zero_of_the_shifts": "The blank only adds HfO₂ to HfO₂, which should shift nothing, yet its vacuum step lies 0.26 ± 0.05 V from that of the stack with no layer, for an unknown cause. So the zero of these shifts is unsure by about that much, and those from the blank were mostly more negative than the measured ones. This layer's mean shift is negative from the blank and positive from the stack with no layer, so the calculation doesn't show which way it moves a threshold.", "threshold_shift_of_all_cells_V": {"mean": -0.154, "standard_error": 0.07, "cells": 122, "mean_from_the_stack_with_no_layer": 0.121}, "r2SCAN": {"vacuum_step_hafnia_less_silica_eV": -1.234, "slab_gap_eV": 2.072, "highest_filled_state_shares": {"O": 0.95, "Si": 0.0, "Hf": 0.03, "V": 0.02, "Mg": 0.0}, "lowest_empty_state_shares": {"O": 0.24, "Si": 0.0, "Hf": 0.04, "V": 0.72, "Mg": 0.0}, "threshold_shift_V": 0.004, "largest_force_left_eV_per_angstrom": 0.097, "dopants": {"Mg": {"effective_coordination_number": 4.24, "oxygen_bond_angstrom": 2.029, "share_of_its_oxygens_on_Si": 0.0, "share_of_its_oxygens_on_Hf": 0.56}, "V": {"effective_coordination_number": 3.98, "oxygen_bond_angstrom": 1.737, "share_of_its_oxygens_on_Si": 0.0, "share_of_its_oxygens_on_Hf": 0.8}}, "Si_O_Si_bridges": 48, "oxygens_on_one_Si": 0, "O_O_bonds": 0}, "structure_from_the_learned_potentials": {"cell_angstrom": [10.5, 10.5, 30.0], "elements": "O Si O O Si Si O O O O O Si O Si O Si O O Si O O O O Si Si O Si O Si O Si O O O Si Si O O Si O O O Si O Si O Si Si Si O O O Si Si O O O Si O O O O O O O Si O O O O O O O O O Hf Hf O O O O O O O O Hf O O O O O O O Hf O O O O O O Hf Hf O O O O Hf O Hf Hf O O O Hf Hf O O O O Hf O O O Hf O Hf O O O Hf Hf Hf O Hf O Hf O Hf Hf Hf Hf O O Hf O O V O V O V O Mg V O V O Mg O O O O O O O V O O O", "tags": "1000001100100110001011011011110010101011100100010011000011100010000010102122111222221221122212122111122111111221111212211121222222222211112211111111111111111111111111111", "positions_angstrom": [[8.446, 9.416, 9.873], [5.124, 1.172, 6.473], [5.323, 3.706, 8.811], [8.865, 1.651, 6.176], [7.66, 2.62, 6.694], [10.136, 1.412, 7.146], [6.806, 4.959, 17.007], [3.737, 0.426, 10.644], [8.237, 4.099, 6.442], [4.528, 6.225, 8.817], [0.312, 8.474, 12.519], [8.641, 9.618, 8.302], [7.549, 8.554, 5.451], [3.529, 0.936, 12.178], [3.079, 2.488, 12.162], [0.167, 6.698, 8.837], [8.772, 8.165, 7.6], [3.753, 8.69, 9.278], [2.836, 9.99, 9.67], [9.89, 0.076, 8.024], [9.872, 4.296, 10.433], [5.045, 0.958, 12.81], [0.75, 8.021, 8.04], [9.821, 7.372, 11.848], [0.994, 9.916, 12.099], [2.434, 0.303, 8.336], [7.342, 8.665, 10.798], [8.254, 7.796, 11.819], [2.315, 3.485, 11.154], [3.29, 4.314, 10.19], [5.025, 7.752, 8.861], [9.002, 6.321, 5.632], [6.209, 1.788, 10.536], [10.246, 2.674, 8.174], [9.259, 1.691, 12.169], [6.013, 2.256, 9.007], [10.334, 0.514, 12.459], [3.163, 4.462, 7.413], [10.263, 2.837, 9.777], [1.42, 4.501, 12.057], [6.53, 9.803, 11.574], [3.552, 1.296, 6.092], [1.809, 5.321, 7.111], [7.073, 0.993, 17.307], [9.44, 5.14, 6.66], [1.423, 5.681, 8.664], [2.34, 0.419, 6.726], [10.305, 4.475, 12.01], [8.935, 7.883, 5.992], [7.305, 10.165, 7.578], [1.468, 9.704, 10.536], [4.524, 5.486, 15.596], [4.047, 4.688, 8.805], [1.264, 8.144, 6.491], [5.156, 1.198, 8.11], [0.493, 4.634, 6.391], [6.26, 7.838, 9.929], [6.37, 0.871, 11.861], [9.256, 1.809, 10.537], [9.471, 5.82, 8.138], [0.996, 1.225, 6.321], [10.416, 8.448, 5.588], [9.778, 5.902, 12.668], [2.024, 6.709, 6.245], [6.22, 2.295, 5.982], [6.49, 9.203, 6.53], [7.465, 2.416, 8.298], [5.609, 8.139, 7.385], [10.342, 7.077, 10.352], [2.268, 9.375, 6.204], [1.295, 2.564, 10.266], [5.518, 10.246, 5.795], [4.342, 5.039, 24.499], [5.28, 5.083, 20.889], [6.826, 10.288, 22.732], [8.301, 3.288, 24.118], [9.246, 6.539, 20.46], [3.081, 8.744, 20.197], [1.267, 6.403, 14.926], [1.576, 3.285, 22.733], [4.344, 8.537, 24.496], [6.824, 3.289, 22.736], [9.549, 3.296, 22.531], [4.344, 1.538, 24.496], [4.923, 0.2, 18.659], [5.712, 5.039, 23.026], [4.302, 10.29, 22.539], [7.393, 10.198, 19.624], [5.804, 2.957, 15.216], [1.577, 6.784, 22.735], [1.902, 1.533, 24.546], [9.596, 1.54, 24.485], [8.058, 3.301, 18.603], [0.463, 5.035, 23.018], [0.857, 2.122, 16.778], [7.156, 8.539, 24.547], [1.901, 5.032, 24.548], [2.155, 6.658, 19.752], [10.447, 6.552, 18.852], [7.885, 9.973, 15.148], [9.464, 3.2, 20.395], [0.466, 8.534, 23.016], [4.298, 6.79, 22.54], [6.845, 8.776, 17.633], [5.213, 10.471, 15.756], [7.717, 1.374, 12.682], [6.982, 1.272, 15.389], [0.13, 1.509, 20.938], [8.754, 9.096, 16.629], [0.467, 1.534, 23.015], [7.157, 1.537, 24.546], [1.446, 7.802, 17.11], [7.583, 6.868, 19.123], [9.399, 10.438, 20.369], [4.12, 3.194, 20.494], [1.902, 8.536, 24.546], [8.127, 1.692, 20.659], [6.826, 6.788, 22.736], [1.579, 10.285, 22.73], [9.526, 3.151, 17.046], [2.861, 1.664, 20.418], [9.699, 1.295, 18.513], [9.595, 5.04, 24.492], [6.58, 4.992, 18.997], [9.597, 8.536, 24.487], [8.302, 6.786, 24.12], [4.297, 3.293, 22.541], [9.549, 6.789, 22.531], [7.155, 5.038, 24.549], [3.047, 3.284, 24.125], [8.303, 10.286, 24.116], [5.714, 1.537, 23.024], [9.552, 10.288, 22.531], [3.049, 10.284, 24.122], [8.244, 8.402, 20.886], [6.756, 1.65, 19.14], [5.428, 1.482, 20.892], [4.04, 6.822, 20.359], [3.048, 6.784, 24.125], [5.715, 8.538, 23.024], [3.873, 0.055, 20.393], [0.173, 5.033, 20.94], [5.589, 8.36, 20.666], [1.216, 8.404, 19.1], [9.725, 9.224, 18.613], [7.03, 5.337, 14.341], [0.565, 6.513, 16.331], [2.374, 10.466, 12.832], [1.322, 5.105, 19.03], [4.165, 8.483, 17.161], [5.983, 4.665, 15.492], [0.164, 3.796, 18.797], [8.808, 5.782, 14.814], [7.037, 8.492, 19.665], [5.436, 3.244, 18.966], [5.29, 9.68, 17.209], [2.666, 4.342, 19.804], [3.699, 6.519, 17.008], [0.256, 8.666, 20.889], [8.104, 4.879, 20.523], [9.701, 3.159, 12.772], [4.854, 6.244, 18.662], [1.871, 5.364, 17.428], [9.926, 4.916, 16.231], [9.423, 7.387, 15.874], [0.521, 0.654, 17.541], [8.599, 2.408, 15.523], [1.737, 10.356, 18.509], [10.425, 10.2, 16.27]]}, "structure_after_r2SCAN": {"cell_angstrom": [10.5, 10.5, 30.0], "elements": "O Si O O Si Si O O O O O Si O Si O Si O O Si O O O O Si Si O Si O Si O Si O O O Si Si O O Si O O O Si O Si O Si Si Si O O O Si Si O O O Si O O O O O O O Si O O O O O O O O O Hf Hf O O O O O O O O Hf O O O O O O O Hf O O O O O O Hf Hf O O O O Hf O Hf Hf O O O Hf Hf O O O O Hf O O O Hf O Hf O O O Hf Hf Hf O Hf O Hf O Hf Hf Hf Hf O O Hf O O V O V O V O Mg V O V O Mg O O O O O O O V O O O", "tags": "1000001100100110001011011011110010101011100100010011000011100010000010102122111222221221122212122111122111111221111212211121222222222211112211111111111111111111111111111", "positions_angstrom": [[8.435, 9.43, 9.871], [5.124, 1.172, 6.473], [5.323, 3.706, 8.811], [8.865, 1.651, 6.176], [7.66, 2.62, 6.694], [10.136, 1.412, 7.146], [7.358, 4.672, 16.646], [3.746, 0.427, 10.627], [8.237, 4.099, 6.442], [4.528, 6.225, 8.817], [0.323, 8.467, 12.508], [8.641, 9.618, 8.302], [7.549, 8.554, 5.451], [3.538, 0.921, 12.166], [3.089, 2.47, 12.149], [0.167, 6.698, 8.837], [8.772, 8.165, 7.6], [3.753, 8.69, 9.278], [2.84, 9.987, 9.666], [9.89, 0.076, 8.024], [9.894, 4.289, 10.398], [5.054, 0.955, 12.785], [0.75, 8.021, 8.04], [9.821, 7.366, 11.843], [1.015, 9.895, 12.093], [2.434, 0.303, 8.336], [7.344, 8.657, 10.793], [8.25, 7.786, 11.804], [2.319, 3.461, 11.141], [3.287, 4.295, 10.175], [5.025, 7.752, 8.861], [9.002, 6.321, 5.632], [6.23, 1.795, 10.534], [10.246, 2.674, 8.174], [9.302, 1.681, 12.141], [6.013, 2.256, 9.007], [10.377, 0.517, 12.428], [3.163, 4.462, 7.413], [10.275, 2.825, 9.774], [1.427, 4.475, 12.029], [6.517, 9.788, 11.566], [3.552, 1.296, 6.092], [1.809, 5.321, 7.111], [7.791, 0.363, 16.962], [9.44, 5.14, 6.66], [1.423, 5.681, 8.664], [2.34, 0.419, 6.726], [10.312, 4.484, 11.98], [8.935, 7.883, 5.992], [7.305, 10.165, 7.578], [1.481, 9.693, 10.529], [4.853, 4.966, 15.412], [4.047, 4.688, 8.805], [1.264, 8.144, 6.491], [5.156, 1.198, 8.11], [0.493, 4.634, 6.391], [6.261, 7.837, 9.92], [6.367, 0.856, 11.838], [9.255, 1.795, 10.515], [9.471, 5.82, 8.138], [0.996, 1.225, 6.321], [10.416, 8.448, 5.588], [9.826, 5.906, 12.592], [2.024, 6.709, 6.245], [6.22, 2.295, 5.982], [6.49, 9.203, 6.53], [7.465, 2.416, 8.298], [5.609, 8.139, 7.385], [10.324, 7.121, 10.325], [2.268, 9.375, 6.204], [1.304, 2.531, 10.255], [5.518, 10.246, 5.795], [4.865, 4.548, 24.139], [5.836, 4.59, 20.521], [7.349, 9.797, 22.372], [8.824, 2.798, 23.759], [9.781, 6.083, 20.102], [3.624, 8.269, 19.843], [1.582, 5.942, 14.633], [2.099, 2.794, 22.373], [4.867, 8.046, 24.136], [7.346, 2.799, 22.376], [10.072, 2.806, 22.171], [4.867, 1.047, 24.136], [5.481, -0.251, 18.273], [6.234, 4.548, 22.666], [4.824, 9.8, 22.179], [7.944, 9.696, 19.25], [6.262, 2.472, 15.114], [2.099, 6.294, 22.375], [2.425, 1.042, 24.186], [10.119, 1.05, 24.125], [8.569, 2.818, 18.204], [0.986, 4.545, 22.658], [1.467, 1.68, 16.421], [7.679, 8.049, 24.187], [2.424, 4.542, 24.188], [2.683, 6.198, 19.363], [10.969, 6.076, 18.494], [8.444, 9.558, 14.731], [9.979, 2.72, 20.049], [0.989, 8.044, 22.656], [4.821, 6.3, 22.181], [7.334, 8.266, 17.3], [5.779, 10.038, 15.401], [7.756, 1.295, 12.668], [7.523, 0.817, 15.05], [0.642, 1.017, 20.573], [9.237, 8.858, 16.351], [0.989, 1.044, 22.655], [7.68, 1.047, 24.186], [2.07, 7.251, 16.802], [8.123, 6.396, 18.773], [9.913, 9.938, 20.033], [4.662, 2.707, 20.124], [2.425, 8.046, 24.187], [8.646, 1.207, 20.259], [7.348, 6.297, 22.377], [2.102, 9.795, 22.37], [10.106, 2.646, 16.723], [3.41, 1.178, 20.051], [10.281, 0.825, 18.1], [10.118, 4.55, 24.132], [7.099, 4.518, 18.678], [10.119, 8.046, 24.127], [8.825, 6.296, 23.76], [4.819, 2.803, 22.181], [10.072, 6.298, 22.171], [7.677, 4.547, 24.189], [3.57, 2.793, 23.765], [8.826, 9.796, 23.757], [6.236, 1.047, 22.665], [10.075, 9.798, 22.171], [3.572, 9.794, 23.762], [8.776, 7.926, 20.531], [7.3, 1.153, 18.739], [5.975, 0.995, 20.515], [4.548, 6.33, 20.016], [3.571, 6.294, 23.765], [6.237, 8.048, 22.664], [4.428, -0.423, 20.028], [0.705, 4.566, 20.577], [6.109, 7.879, 20.311], [1.763, 7.952, 18.75], [10.321, 8.802, 18.283], [7.307, 4.895, 14.09], [0.96, 6.075, 16.07], [2.4, 10.435, 12.822], [1.839, 4.619, 18.724], [4.68, 8.039, 16.764], [6.323, 4.194, 15.25], [0.703, 3.278, 18.486], [8.749, 5.436, 15.338], [7.548, 8.0, 19.307], [5.979, 2.764, 18.582], [5.819, 9.206, 16.841], [3.223, 3.913, 19.523], [4.029, 6.126, 16.734], [0.788, 8.148, 20.538], [8.634, 4.401, 20.157], [9.712, 3.152, 12.72], [5.361, 5.791, 18.323], [2.317, 4.831, 17.111], [10.33, 4.509, 16.077], [9.828, 7.026, 15.811], [1.138, 0.2, 17.171], [9.138, 1.944, 15.198], [2.352, 9.881, 18.119], [11.018, 9.754, 15.903]]}, "run_times": ["melt and quench of 2 cells with the learned potential PET-MAD, 64 runs (169 atoms): 4,422 to 5,879 s each on 4 vCPUs (AMD EPYC).", "r²SCAN relaxation, 128 runs (169 atoms): 109 to 1,428 s each on 16 vCPUs (AMD EPYC, Intel Xeon).", "HSE06 single point, 4 runs (169 atoms): 686 to 1,022 s each on 16 vCPUs (AMD EPYC)."]}